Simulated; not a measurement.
{"series": "A free film of polar orthorhombic (Pca2₁) HfO2 with (010) faces, 6 layers of cations thick, at its crystal's own lattice, bare", "what_changes": "the cell, in which a larger one allows more reconstructions", "about": "These values are gathered from the members' own records, and the series may have further members that aren't given here. A pair of members is compared in the methods that have both. The methods disagree on it if two put it in opposite orders, each by more than any stated margin, and it's otherwise too close to tell if one is within that margin. Signs are counted likewise. A percentage is null where the mean size is within the margin. Agreement between methods doesn't show that they're right.", "quantities": [{"quantity": "the mean surface energy of its two faces, in J/m²", "methods_and_checks": ["Single points, in VASP unless another code is named, on r²SCAN+rVV10 structures that the learned potential PET-MAD searched, at 0 K with static nuclei. One-shot HSE06 is HSE06's energy and levels on r²SCAN+rVV10's orbitals, without self-consistency. r²SCAN+rVV10's bare surface energies, as means over Wulff shapes, against 17 measured on oxides, nearly all by calorimetry on powders: 28% off on average (our mark is 25%), and 7 are too large in size; the changes between them are 79% off (mark 50%), and 37 of 49 go the right way. This missed our marks. The measurements disagree too: monoclinic ZrO2 has 3.45 J/m² by its heat of solution (Radha et al., 2009), and 1.93 by that of adsorbing water (Drazin and Castro, 2015). r²SCAN+rVV10's shifts of the outer atoms, against 18 from diffraction on TiO2, Al2O3, MgO and ZnO: 64% off on average (our mark is 40%), and 12 are too large in size; 16 of 18 have the right sign. This missed our marks. A search with twice the effort, from another seed, found a lower form, by over 0.02 J/m², in 0 of 40 bare films that keep their phase. The largest gain was 0.00 J/m², or 0% of their mean surface energy. The records give the forms so found, but a film with no such start may have missed as much."], "members": [{"member": "1×1", "note": "A film that we count as having left this phase is 0.44 J/m² lower in r²SCAN+rVV10. Any faces with which it leaves its phase are passed over, so its faces needn't be those that it has at other thicknesses.", "r²SCAN+rVV10": 2.33, "r²SCAN": 2.08, "PBEsol": 1.915, "LDA": 2.131, "one-shot HSE06": 1.934, "HSE06": 1.928}, {"member": "1×2", "note": "A film that we count as having left this phase is 0.19 J/m² lower in r²SCAN+rVV10. Any faces with which it leaves its phase are passed over, so its faces needn't be those that it has at other thicknesses. It lies on another cut of the crystal than the one that breaks the fewest bonds, on which it ended higher or left its phase. Like films may lie on either cut, and a difference between them can be mainly due to that. Though it passes our marks, it may lie between the polar and antipolar phases, so its energy and stress aren't counted as its faces' own. It isn't the lowest form, as in the face's smallest cell a film that we count as having left this phase lies 0.33 J/m² lower in r²SCAN+rVV10."}, {"member": "2×1", "note": "A film that we count as having left this phase is 0.21 J/m² lower in r²SCAN+rVV10. Any faces with which it leaves its phase are passed over, so its faces needn't be those that it has at other thicknesses. It isn't the lowest form, as in the face's smallest cell a film that we count as having left this phase lies 0.30 J/m² lower in r²SCAN+rVV10.", "r²SCAN+rVV10": 2.186, "r²SCAN": 1.903, "PBEsol": 1.77, "LDA": 2.035, "one-shot HSE06": 1.716, "HSE06": 1.71}], "agreement": {"margin": 0.02, "all methods": {"on_each_member's_sign": {"agree": 2, "disagree": 0}, "on_each_pair's_order": {"agree": 1, "disagree": 0}}, "r²SCAN against r²SCAN+rVV10": {"on_each_member's_sign": {"agree": 2, "disagree": 0}, "on_each_pair's_order": {"agree": 1, "disagree": 0}, "mean_difference": -0.266, "mean_absolute_difference_as_percent_of_the_mean_size": 11.8, "mean_absolute_difference_in_changes_between_members_as_percent_of_their_mean_size": 22.9}, "PBEsol against r²SCAN+rVV10": {"on_each_member's_sign": {"agree": 2, "disagree": 0}, "on_each_pair's_order": {"agree": 1, "disagree": 0}, "mean_difference": -0.415, "mean_absolute_difference_as_percent_of_the_mean_size": 18.4, "mean_absolute_difference_in_changes_between_members_as_percent_of_their_mean_size": 0.7}, "LDA against r²SCAN+rVV10": {"on_each_member's_sign": {"agree": 2, "disagree": 0}, "on_each_pair's_order": {"agree": 1, "disagree": 0}, "mean_difference": -0.175, "mean_absolute_difference_as_percent_of_the_mean_size": 7.8, "mean_absolute_difference_in_changes_between_members_as_percent_of_their_mean_size": 33.3}, "one-shot HSE06 against r²SCAN+rVV10": {"on_each_member's_sign": {"agree": 2, "disagree": 0}, "on_each_pair's_order": {"agree": 1, "disagree": 0}, "mean_difference": -0.433, "mean_absolute_difference_as_percent_of_the_mean_size": 19.2, "mean_absolute_difference_in_changes_between_members_as_percent_of_their_mean_size": 51.4}, "HSE06 against r²SCAN+rVV10": {"on_each_member's_sign": {"agree": 2, "disagree": 0}, "on_each_pair's_order": {"agree": 1, "disagree": 0}, "mean_difference": -0.439, "mean_absolute_difference_as_percent_of_the_mean_size": 19.4, "mean_absolute_difference_in_changes_between_members_as_percent_of_their_mean_size": 51.4}}}, {"quantity": "the film's energy over the compound's usual crystal, in meV per cation", "methods_and_checks": ["Single points, in VASP unless another code is named, on r²SCAN+rVV10 structures that the learned potential PET-MAD searched, at 0 K with static nuclei. One-shot HSE06 is HSE06's energy and levels on r²SCAN+rVV10's orbitals, without self-consistency. r²SCAN+rVV10's bare surface energies, as means over Wulff shapes, against 17 measured on oxides, nearly all by calorimetry on powders: 28% off on average (our mark is 25%), and 7 are too large in size; the changes between them are 79% off (mark 50%), and 37 of 49 go the right way. This missed our marks. The measurements disagree too: monoclinic ZrO2 has 3.45 J/m² by its heat of solution (Radha et al., 2009), and 1.93 by that of adsorbing water (Drazin and Castro, 2015). r²SCAN+rVV10's shifts of the outer atoms, against 18 from diffraction on TiO2, Al2O3, MgO and ZnO: 64% off on average (our mark is 40%), and 12 are too large in size; 16 of 18 have the right sign. This missed our marks. A search with twice the effort, from another seed, found a lower form, by over 0.02 J/m², in 0 of 40 bare films that keep their phase. The largest gain was 0.00 J/m², or 0% of their mean surface energy. The records give the forms so found, but a film with no such start may have missed as much."], "members": [{"member": "1×1", "note": "A film that we count as having left this phase is 0.44 J/m² lower in r²SCAN+rVV10. Any faces with which it leaves its phase are passed over, so its faces needn't be those that it has at other thicknesses.", "r²SCAN+rVV10": 682.7, "r²SCAN": 631.3, "PBEsol": 584.5, "LDA": 632.1, "one-shot HSE06": 601.4, "HSE06": 600.4}, {"member": "1×2", "note": "A film that we count as having left this phase is 0.19 J/m² lower in r²SCAN+rVV10. Any faces with which it leaves its phase are passed over, so its faces needn't be those that it has at other thicknesses. It lies on another cut of the crystal than the one that breaks the fewest bonds, on which it ended higher or left its phase. Like films may lie on either cut, and a difference between them can be mainly due to that. Though it passes our marks, it may lie between the polar and antipolar phases, so its energy and stress aren't counted as its faces' own. It isn't the lowest form, as in the face's smallest cell a film that we count as having left this phase lies 0.33 J/m² lower in r²SCAN+rVV10.", "r²SCAN+rVV10": 652.9, "r²SCAN": 588.8, "PBEsol": 553.6, "LDA": 621.9, "one-shot HSE06": 545.9, "HSE06": 544.8}, {"member": "2×1", "note": "A film that we count as having left this phase is 0.21 J/m² lower in r²SCAN+rVV10. Any faces with which it leaves its phase are passed over, so its faces needn't be those that it has at other thicknesses. It isn't the lowest form, as in the face's smallest cell a film that we count as having left this phase lies 0.30 J/m² lower in r²SCAN+rVV10.", "r²SCAN+rVV10": 643.4, "r²SCAN": 582.6, "PBEsol": 544.6, "LDA": 605.7, "one-shot HSE06": 541.7, "HSE06": 540.7}], "agreement": {"margin": 3.0, "all methods": {"on_each_member's_sign": {"agree": 3, "disagree": 0}, "on_each_pair's_order": {"agree": 3, "disagree": 0}}, "r²SCAN against r²SCAN+rVV10": {"on_each_member's_sign": {"agree": 3, "disagree": 0}, "on_each_pair's_order": {"agree": 3, "disagree": 0}, "mean_difference": -58.8, "mean_absolute_difference_as_percent_of_the_mean_size": 8.9, "mean_absolute_difference_in_changes_between_members_as_percent_of_their_mean_size": 32.3}, "PBEsol against r²SCAN+rVV10": {"on_each_member's_sign": {"agree": 3, "disagree": 0}, "on_each_pair's_order": {"agree": 3, "disagree": 0}, "mean_difference": -98.8, "mean_absolute_difference_as_percent_of_the_mean_size": 15.0, "mean_absolute_difference_in_changes_between_members_as_percent_of_their_mean_size": 2.8}, "LDA against r²SCAN+rVV10": {"on_each_member's_sign": {"agree": 3, "disagree": 0}, "on_each_pair's_order": {"agree": 3, "disagree": 0}, "mean_difference": -39.8, "mean_absolute_difference_as_percent_of_the_mean_size": 6.0, "mean_absolute_difference_in_changes_between_members_as_percent_of_their_mean_size": 49.9}, "one-shot HSE06 against r²SCAN+rVV10": {"on_each_member's_sign": {"agree": 3, "disagree": 0}, "on_each_pair's_order": {"agree": 3, "disagree": 0}, "mean_difference": -96.7, "mean_absolute_difference_as_percent_of_the_mean_size": 14.7, "mean_absolute_difference_in_changes_between_members_as_percent_of_their_mean_size": 65.4}, "HSE06 against r²SCAN+rVV10": {"on_each_member's_sign": {"agree": 3, "disagree": 0}, "on_each_pair's_order": {"agree": 3, "disagree": 0}, "mean_difference": -97.7, "mean_absolute_difference_as_percent_of_the_mean_size": 14.8, "mean_absolute_difference_in_changes_between_members_as_percent_of_their_mean_size": 65.6}}}, {"quantity": "the film's gap, in eV", "methods_and_checks": ["Single points, in VASP unless another code is named, on r²SCAN+rVV10 structures that the learned potential PET-MAD searched, at 0 K with static nuclei. One-shot HSE06 is HSE06's energy and levels on r²SCAN+rVV10's orbitals, without self-consistency. The crystals' ionisation energies in HSE06, one-shot or self-consistent, against 9 from photoemission on oxides and GaN: 7% off on average (our mark is 10%), and 3 are too large in size; the changes between them are 71% off (mark 50%), and 24 of 27 go the right way. This missed our marks. A search with twice the effort, from another seed, found a lower form, by over 0.02 J/m², in 0 of 40 bare films that keep their phase. The largest gain was 0.00 J/m², or 0% of their mean surface energy. The records give the forms so found, but a film with no such start may have missed as much. One-shot gaps are wider than self-consistent ones by 10% in TiO2, 32% in CeO2, and within 5% of them in our other compounds that had both."], "members": [{"member": "1×1", "note": "A film that we count as having left this phase is 0.44 J/m² lower in r²SCAN+rVV10. Any faces with which it leaves its phase are passed over, so its faces needn't be those that it has at other thicknesses.", "r²SCAN+rVV10": 4.32, "one-shot HSE06": 5.51, "HSE06": 5.4}, {"member": "1×2", "note": "A film that we count as having left this phase is 0.19 J/m² lower in r²SCAN+rVV10. Any faces with which it leaves its phase are passed over, so its faces needn't be those that it has at other thicknesses. It lies on another cut of the crystal than the one that breaks the fewest bonds, on which it ended higher or left its phase. Like films may lie on either cut, and a difference between them can be mainly due to that. Though it passes our marks, it may lie between the polar and antipolar phases, so its energy and stress aren't counted as its faces' own. It isn't the lowest form, as in the face's smallest cell a film that we count as having left this phase lies 0.33 J/m² lower in r²SCAN+rVV10.", "r²SCAN+rVV10": 4.5, "one-shot HSE06": 5.69, "HSE06": 5.58}, {"member": "2×1", "note": "A film that we count as having left this phase is 0.21 J/m² lower in r²SCAN+rVV10. Any faces with which it leaves its phase are passed over, so its faces needn't be those that it has at other thicknesses. It isn't the lowest form, as in the face's smallest cell a film that we count as having left this phase lies 0.30 J/m² lower in r²SCAN+rVV10.", "r²SCAN+rVV10": 4.36, "one-shot HSE06": 5.56, "HSE06": 5.43}], "agreement": {"margin": 0.05, "all methods": {"on_each_member's_sign": {"agree": 3, "disagree": 0}, "on_each_pair's_order": {"agree": 2, "disagree": 0, "too_close_to_tell": 1}}, "one-shot HSE06 against r²SCAN+rVV10": {"on_each_member's_sign": {"agree": 3, "disagree": 0}, "on_each_pair's_order": {"agree": 2, "disagree": 0, "too_close_to_tell": 1}, "mean_difference": 1.19, "mean_absolute_difference_as_percent_of_the_mean_size": 27.2, "mean_absolute_difference_in_changes_between_members_as_percent_of_their_mean_size": 5.6}, "HSE06 against r²SCAN+rVV10": {"on_each_member's_sign": {"agree": 3, "disagree": 0}, "on_each_pair's_order": {"agree": 2, "disagree": 0, "too_close_to_tell": 1}, "mean_difference": 1.08, "mean_absolute_difference_as_percent_of_the_mean_size": 24.5, "mean_absolute_difference_in_changes_between_members_as_percent_of_their_mean_size": 5.6}}}, {"quantity": "the crystal's ionisation energy through the film's faces, as their mean, in eV", "methods_and_checks": ["Single points, in VASP unless another code is named, on r²SCAN+rVV10 structures that the learned potential PET-MAD searched, at 0 K with static nuclei. One-shot HSE06 is HSE06's energy and levels on r²SCAN+rVV10's orbitals, without self-consistency. The crystals' ionisation energies in HSE06, one-shot or self-consistent, against 9 from photoemission on oxides and GaN: 7% off on average (our mark is 10%), and 3 are too large in size; the changes between them are 71% off (mark 50%), and 24 of 27 go the right way. This missed our marks. A search with twice the effort, from another seed, found a lower form, by over 0.02 J/m², in 0 of 40 bare films that keep their phase. The largest gain was 0.00 J/m², or 0% of their mean surface energy. The records give the forms so found, but a film with no such start may have missed as much. One-shot gaps are wider than self-consistent ones by 10% in TiO2, 32% in CeO2, and within 5% of them in our other compounds that had both."], "members": [{"member": "1×1", "note": "A film that we count as having left this phase is 0.44 J/m² lower in r²SCAN+rVV10. Any faces with which it leaves its phase are passed over, so its faces needn't be those that it has at other thicknesses.", "r²SCAN+rVV10": 7.85, "one-shot HSE06": 8.61, "HSE06": 8.6}, {"member": "1×2", "note": "A film that we count as having left this phase is 0.19 J/m² lower in r²SCAN+rVV10. Any faces with which it leaves its phase are passed over, so its faces needn't be those that it has at other thicknesses. It lies on another cut of the crystal than the one that breaks the fewest bonds, on which it ended higher or left its phase. Like films may lie on either cut, and a difference between them can be mainly due to that. Though it passes our marks, it may lie between the polar and antipolar phases, so its energy and stress aren't counted as its faces' own. It isn't the lowest form, as in the face's smallest cell a film that we count as having left this phase lies 0.33 J/m² lower in r²SCAN+rVV10."}, {"member": "2×1", "note": "A film that we count as having left this phase is 0.21 J/m² lower in r²SCAN+rVV10. Any faces with which it leaves its phase are passed over, so its faces needn't be those that it has at other thicknesses. It isn't the lowest form, as in the face's smallest cell a film that we count as having left this phase lies 0.30 J/m² lower in r²SCAN+rVV10.", "r²SCAN+rVV10": 8.57, "one-shot HSE06": 9.33, "HSE06": 9.36}], "agreement": {"margin": 0.05, "all methods": {"on_each_member's_sign": {"agree": 2, "disagree": 0}, "on_each_pair's_order": {"agree": 1, "disagree": 0}}, "one-shot HSE06 against r²SCAN+rVV10": {"on_each_member's_sign": {"agree": 2, "disagree": 0}, "on_each_pair's_order": {"agree": 1, "disagree": 0}, "mean_difference": 0.76, "mean_absolute_difference_as_percent_of_the_mean_size": 9.3, "mean_absolute_difference_in_changes_between_members_as_percent_of_their_mean_size": 0.0}, "HSE06 against r²SCAN+rVV10": {"on_each_member's_sign": {"agree": 2, "disagree": 0}, "on_each_pair's_order": {"agree": 1, "disagree": 0}, "mean_difference": 0.77, "mean_absolute_difference_as_percent_of_the_mean_size": 9.4, "mean_absolute_difference_in_changes_between_members_as_percent_of_their_mean_size": 5.6}}}, {"quantity": "the mean surface stress, in N/m", "methods_and_checks": ["Single points, in VASP unless another code is named, on r²SCAN+rVV10 structures that the learned potential PET-MAD searched, at 0 K with static nuclei. One-shot HSE06 is HSE06's energy and levels on r²SCAN+rVV10's orbitals, without self-consistency. It hasn't been checked against measurements. A search with twice the effort, from another seed, found a lower form, by over 0.02 J/m², in 0 of 40 bare films that keep their phase. The largest gain was 0.00 J/m², or 0% of their mean surface energy. The records give the forms so found, but a film with no such start may have missed as much."], "members": [{"member": "1×1", "note": "A film that we count as having left this phase is 0.44 J/m² lower in r²SCAN+rVV10. Any faces with which it leaves its phase are passed over, so its faces needn't be those that it has at other thicknesses.", "r²SCAN+rVV10": -0.54}, {"member": "1×2", "note": "A film that we count as having left this phase is 0.19 J/m² lower in r²SCAN+rVV10. Any faces with which it leaves its phase are passed over, so its faces needn't be those that it has at other thicknesses. It lies on another cut of the crystal than the one that breaks the fewest bonds, on which it ended higher or left its phase. Like films may lie on either cut, and a difference between them can be mainly due to that. Though it passes our marks, it may lie between the polar and antipolar phases, so its energy and stress aren't counted as its faces' own. It isn't the lowest form, as in the face's smallest cell a film that we count as having left this phase lies 0.33 J/m² lower in r²SCAN+rVV10."}, {"member": "2×1", "note": "A film that we count as having left this phase is 0.21 J/m² lower in r²SCAN+rVV10. Any faces with which it leaves its phase are passed over, so its faces needn't be those that it has at other thicknesses. It isn't the lowest form, as in the face's smallest cell a film that we count as having left this phase lies 0.30 J/m² lower in r²SCAN+rVV10.", "r²SCAN+rVV10": -0.68}]}, {"quantity": "the polar shift in the film's middle, as a percentage of the crystal's", "methods_and_checks": ["Single points, in VASP unless another code is named, on r²SCAN+rVV10 structures that the learned potential PET-MAD searched, at 0 K with static nuclei. One-shot HSE06 is HSE06's energy and levels on r²SCAN+rVV10's orbitals, without self-consistency. It hasn't been checked against measurements. A search with twice the effort, from another seed, found a lower form, by over 0.02 J/m², in 0 of 40 bare films that keep their phase. The largest gain was 0.00 J/m², or 0% of their mean surface energy. The records give the forms so found, but a film with no such start may have missed as much."], "members": [{"member": "1×1", "note": "A film that we count as having left this phase is 0.44 J/m² lower in r²SCAN+rVV10. Any faces with which it leaves its phase are passed over, so its faces needn't be those that it has at other thicknesses.", "r²SCAN+rVV10": 103.0}, {"member": "2×1", "note": "A film that we count as having left this phase is 0.21 J/m² lower in r²SCAN+rVV10. Any faces with which it leaves its phase are passed over, so its faces needn't be those that it has at other thicknesses. It isn't the lowest form, as in the face's smallest cell a film that we count as having left this phase lies 0.30 J/m² lower in r²SCAN+rVV10.", "r²SCAN+rVV10": 96.0}]}]}